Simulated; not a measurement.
{"formula": "C12H10Dy2O16", "space_group": "P-1", "property": "point defect", "of": {"defect": "N on O's site", "site": ["O", "2i", 0.041, 0.1212, 0.7787]}, "method": {"name": "r²SCAN+rVV10 supercell at one k-point, searched from several starting structures in PBEsol, corrected for its size, and set against HSE06's band edges", "program": "VASP 6.6.1, with our DFT code for the band edges and the permittivity, and pydefect 0.10.1 for the correction", "known_error": "Twenty-four acceptors' levels were 0.26 eV from measured ones on average, and mostly too deep; formation energies were 0.5 eV off for Schottky and Frenkel pairs, nearly all in halides, and a like calculation of neutral oxygen vacancies was 0.8 eV off."}, "notes": ["Only the nearest neighbours are listed, so longer bonds may be left out.", "The remaining notes are on the crystal's structure and ground state.", "Dy is calculated as trivalent, with its 4f electrons held in the core, so their moment and levels are left out. Its PAW file is pslibrary's, regenerated with an added f projector that was set by agreement with VASP.", "The gap in r²SCAN+rVV10 is usually too narrow, but the 4f levels that are left out, above all Pr's and Tb's, can really lie inside a wide gap, and make the real one narrower still."], "caution": "Some of these results are doubtful; see the notes after them.", "values": {"stable_charges": null, "transition_levels": null, "formation_energy_with_fermi_level_at_valence_band_top_eV": null, "formation_energy_with_fermi_level_in_mid_gap_eV": null}, "structure": {"cell": {"a": 6.016, "b": 8.541, "c": 8.862, "alpha": 110.51, "beta": 111.39, "gamma": 90.85}, "sites": [["Dy", "2i", 0.1937, 0.1473, 0.314], ["H", "2i", 0.0155, 0.1622, 0.6003], ["H", "2i", 0.1723, 0.7747, 0.5361], ["H", "2i", 0.2856, 0.8645, 0.9704], ["H", "2i", 0.2493, 0.5187, 0.171], ["H", "2i", 0.3121, 0.7765, 0.7881], ["C", "2i", 0.1808, 0.2061, 0.9361], ["C", "2i", 0.3519, 0.3555, 0.97], ["C", "2i", 0.3624, 0.5109, 0.0979], ["C", "2i", 0.3874, 0.5356, 0.51], ["C", "2i", 0.4919, 0.3439, 0.8714], ["C", "2i", 0.493, 0.8212, 0.2594], ["O", "2i", 0.0226, 0.8227, 0.5106], ["O", "2i", 0.041, 0.1212, 0.7787], ["O", "2i", 0.1802, 0.173, 0.0627], ["O", "2i", 0.1996, 0.8183, 0.8425], ["O", "2i", 0.1909, 0.4385, 0.4275], ["O", "2i", 0.4159, 0.9357, 0.2031], ["O", "2i", 0.4566, 0.1685, 0.5872], ["O", "2i", 0.4245, 0.6904, 0.609]], "relaxed_in": "r²SCAN+rVV10", "starting_structure": "a measured one from the Crystallography Open Database"}, "ground_state": {"method": "r²SCAN+rVV10", "program": "our DFT code", "energy_above_hull_meV_per_atom": 85, "magnetic_order_without_4f_moments": "none"}, "notes_on_the_results": {"notes": ["Charges from +3 to −1 were calculated, in a supercell of 120 atoms whose images lie 9.9 Å apart. There, at one mean-value k-point, away from Γ, VASP relaxed 16 defect structures with PBEsol, and then, with r²SCAN+rVV10, the best at each charge that the defect held. A relaxation stops, often at its first step in the second functional, once it is predicted to gain under 4 meV more in the first or 8 meV in the second, and that gain is counted. One that runs out of steps may have up to 50 meV left. The size correction (after Kumagai and Oba) uses a static permittivity of 4.2 to 6.7 by axis. Of three sites it is on the one that is lowest at a charge of −1, by 0.62 and 1.06 eV in PBEsol. Its other charges were started only there, and on another site its levels may differ. Of the eight sites that O has, only three were calculated.", "The band edges are HSE06's, by our DFT code, 4.7 eV apart. Aligned by the mean electrostatic potential, HSE06's valence-band top lies 0.67 eV below r²SCAN+rVV10's, and its conduction-band bottom 0.42 eV above r²SCAN+rVV10's, whose gap is 3.62 eV with the supercell's settings. The 4f electrons of Dy are held in the core, so any band edge, level or trapping that they would bring is left out. Unless it is said below, a deep level stays put while those edges move, so its depth changes by that edge's shift.", "The defect's levels aren't settled, since at a charge of +3 and +1 a run didn't finish or didn't settle.", "The study goes on without counting those runs of the defect, so none of the numbers below is settled. That leaves no calculated state at a charge of +3, though one there may be stable. It may lie far lower, so any formation energy below may be far too high, and any charge beyond those that were calculated is a guess. As the Fermi level rises through the gap, the defect's charge goes from +1 to −1. (+1/−1) lies 2.34 eV above the valence-band top and 2.37 eV below the conduction-band bottom. It takes more than one electron at once, but there the charge 0 lies 0.09 eV higher, so near that a negative U isn't shown. A missing state could only deepen the acceptor level.", "At a charge of −1, it has 1 H at 1.06 Å and 1 C at 1.29 Å, where O had 1 C at 1.26 Å. At a charge of +1, it has 2 C at 1.21 to 1.43 Å, where O had 1 C at 1.26 Å, and lies 1.0 Å off the site, and 2 H atoms have moved 0.6 to 0.7 Å off their sites.", "Formation energy, not settled: 3.22 eV with the Fermi level in mid-gap (0.89 eV at the valence-band top and 0.86 eV at the conduction-band bottom), with chemical potentials, counted from the elements at 0 K, of −1.03 eV for N and −2.08 eV for O, in equilibrium with elemental C, N₂ gas at 1000 K and 1 bar, solid CO₂ from the Materials Project and solid H₂O from the Materials Project. By these energies the crystal can't form from H₂ and O₂ at 1000 K and 1 bar (−0.71 eV for H and −1.10 eV for O), so, of the growths that its competing phases allow, the one that needs the least of those gases is taken, whether or not it is the best. These energies put the crystal 85 meV per atom above its competing phases of other formulas, so it is taken as level with them, which narrows the chemical potentials' range or fixes them.", "At a charge of 0 the defect can capture an electron from the conduction-band bottom, which frees 2.46 eV. Its luminescence isn't settled, since its levels aren't, so these numbers are only for information. The atoms then move, by 3.0 amu^½ Å in mass-weighted distance, and give 1.38 eV to phonons, so the emission peaks at 1.08 eV. Of that relaxation, 0.31 eV is the correction for the cell's size, mostly for the ions' polarisation beyond it. The motion and its forces are only those within the cell. By the forces that set off that motion, the phonons' mean energy is 106 meV, and so the Huang–Rhys factor is 13. That makes the band 0.90 eV wide at half its height in the cold, and 0.92 eV at 300 K. The two states' parabolas cross 0.21 eV up, which is the classical barrier to capture without light. Any error in HSE06's gap passes into these energies. This capture is at the level (0/−1), 2.25 eV above the valence-band top and 2.46 eV below the conduction-band bottom. That isn't among the levels above, since the state at a charge of 0 misses being stable by 0.09 eV where it comes nearest. In that state, with one unpaired electron and 68% of the atoms' spin on one N, it has 1 C at 1.29 Å, where O had 1 C at 1.26 Å.", "At a charge of +3 and +1 at least one starting structure didn't settle, or rearranged the whole cell, and is left out."]}, "run_times": {"this_property": ["Our DFT code, r²SCAN single point, 2 runs (40 atoms): 8 s (36 k-points) and 19 s (120 k-points) on 16 vCPUs (AMD EPYC).", "Our DFT code, r²SCAN single point with band energies, 3 runs (40 atoms): from 11 s (36 k-points, bands at 37 k-points) to 18 s (36 k-points, bands at 113 k-points) on 16 vCPUs, summing to 43 s.", "Our DFT code, HSE06 single point with band energies (40 atoms, 18 k-points, bands at 3 k-points): 2.6 min on 16 vCPUs (AMD EPYC).", "Our DFT code, r²SCAN DFPT Γ-point phonons, permittivity and Born charges with their ground state (40 atoms, 36 k-points): 35 min on 16 vCPUs (AMD EPYC).", "pydefect, finite-size charge corrections, 15 runs: 2 to 4 s each on 4 vCPUs, summing to 43 s.", "Its runs, timed or not, include those on the perfect crystal, and any on an element, but not those behind its hull of competing phases."]}}